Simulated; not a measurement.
{"formula": "La4Pd2Ag5", "space_group": "P2/m", "property": "orbital make-up of the electronic states", "method": {"name": "r²SCAN, with Löwdin's projections of the states", "program": "our DFT code", "known_error": "In our tests on 61 crystals, our DFT code and VASP agreed within 0.05 eV on a centre and 1 point on a share nine times in ten, but another choice of orbitals often changes a share by 10 to 60% of itself, and typically moves a centre by 0.1 eV, or by 0.3 for an early metal's d and 0.7 for a metal's p."}, "notes": ["Our DFT code projects the states on free atoms' orbitals, made orthogonal by Löwdin's method, and our own script averages over energy, so counts and shares are approximate.", "A shell's centre is the mean energy of the middle 80% of its filled states, over all its element's atoms, and its marks are the means around their 10% and 90% points. Its count includes its share of the bonds, so a formally empty shell has one too.", "Energies are from the Fermi level, and states are counted down to −12 eV, or −17 for La 5d. A shell may have gaps between its marks, so its centre is a mean and needn't be a level. Weight in a distant band can pull a mark far out, and the centre too.", "Densities of states are of both spins, and are converged to about 5%, except beside narrow peaks and in dips. Those at the Fermi level are averaged over about 0.1 eV, so beside a steep edge they take in its tail.", "The rest of the states lies in shells that aren't named, such as most elements' outer s, or in no orbital, as between the atoms. Most metals' empty p shells aren't projected on, so their neighbours' counts and shares take in part of that weight.", "The d shell of La is wide enough to take in part of the neighbours' states, so its weight in the filled states and at the Fermi level can be too high.", "The f shell of La is empty in the free atom, so its count is mixed in from other states, and its weight in the filled states and at the Fermi level depends much on the projection."], "values": {"filled_shells": {"La 5d": {"electrons_per_atom": 2.2, "centre_eV": -2.16, "lower_mark_eV": -5.1, "upper_mark_eV": -0.2}, "La 4f": {"electrons_per_atom": 0.2, "centre_eV": -2.33, "lower_mark_eV": -5.1, "upper_mark_eV": -0.2}, "Pd 4d": {"electrons_per_atom": 9.2, "centre_eV": -3.48, "lower_mark_eV": -4.6, "upper_mark_eV": -2.5}, "Ag 4d": {"electrons_per_atom": 9.8, "centre_eV": -5.08, "lower_mark_eV": -5.7, "upper_mark_eV": -4.3}}, "states_at_the_fermi_level_per_eV_per_atom": 0.67, "mean_states_per_eV_per_atom_in_ranges_from_the_fermi_level": {"−1.5 to 0 eV": 0.45, "−0.3 to 0 eV": 0.61, "0 to 0.3 eV": 0.71, "0 to 1.5 eV": 0.97}, "shares_at_the_fermi_level_percent": {"La 5d": 61, "La 4f": 6, "Pd 4d": 3, "Ag 4d": 3, "the rest": 27}, "states_at_the_fermi_level_per_eV_per_atom_of_its_element": {"La 5d": 1.13, "La 4f": 0.11, "Pd 4d": 0.12, "Ag 4d": 0.046}}, "structure": {"cell": {"a": 7.491, "b": 3.99, "c": 9.215, "beta": 94.67}, "sites": [["La", "2m", 0.2556, 0, 0.5725], ["La", "2m", 0.3067, 0, 0.1381], ["Pd", "2n", 0.4279, 0.5, 0.3564], ["Ag", "1b", 0, 0.5, 0], ["Ag", "2n", 0.0453, 0.5, 0.3164], ["Ag", "2n", 0.3227, 0.5, 0.8589]], "relaxed_in": "r²SCAN", "starting_structure": "a calculated one from the Alexandria database"}, "ground_state": {"method": "r²SCAN", "program": "our DFT code", "energy_above_hull_meV_per_atom": 62, "magnetic_order": "none"}, "notes_on_the_results": {"notes": ["Within 1.5 eV of the Fermi level the density of states, per eV and atom and averaged over about 0.1 eV, is highest (1.37) at the upper end of that range. Within 1.5 eV of the Fermi level it is lowest (0.35) at −1.05 eV."]}, "run_times": {"this_property": ["Our DFT code, r²SCAN single point with density of states (11 atoms, 180 k-points, 1,071-point k-mesh for the density of states): 62 s on 16 vCPUs (AMD EPYC)."]}}